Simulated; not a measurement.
{"formula": "SrSnGe2S6", "space_group": "C2/c", "property": "Mössbauer parameters", "of": {"nucleus": "119Sn"}, "method": {"name": "r²SCAN+rVV10", "program": "dft", "known_error": "In our tests its isomer shifts missed 27 measured ones by 0.12 mm/s on average, and its splittings were typically a quarter off, and too large for tin(II)."}, "notes": ["The parameters are for atoms at rest. Velocities are for the γ ray of 23.87 keV. The splitting has the sign of eQVzz, for the excited level's tabulated quadrupole moment Q of −132 mb (Stone, IAEA, INDC(NDS)-0833, 2021).", "The isomer shift is against CaSnO₃ or SnO₂, from the density at the nucleus by a straight line that is fitted to the measured shifts of 27 sites. How well it ranks similar crystals hasn't been tested.", "Spin–orbit coupling is left out, which can move the gradients at and beside Sn. In our tests it moved some heavy elements' by next to nothing, and Bi's in Bi₂Se₃ by over half.", "The remaining notes are on the crystal's structure and ground state.", "The gap in r²SCAN+rVV10 is typically 20 to 30% too narrow, by our tests."], "values": {"sites": {"Sn": {"isomer_shift_mm_per_s": 3.83, "quadrupole_splitting_mm_per_s": -1.12, "Vzz_1e21_V_per_m2": 12.4, "asymmetry": 0.72, "Vzz_axis": "at 54° to its shortest bond (to S)"}}}, "structure": {"cell": {"a": 13.066, "b": 11.528, "c": 6.978, "beta": 107.05}, "sites": [["Sr", "4e", 0, 0.1149, 0.25], ["Sn", "4e", 0, 0.7066, 0.25], ["Ge", "8f", 0.2131, 0.4138, 0.2334], ["S", "8f", 0.1104, 0.0961, 0.6762], ["S", "8f", 0.1429, 0.448, 0.4947], ["S", "8f", 0.1512, 0.2454, 0.1221]], "relaxed_in": "r²SCAN+rVV10", "starting_structure": "a calculated one from the Alexandria database"}, "ground_state": {"method": "r²SCAN+rVV10", "program": "dft", "energy_above_hull_meV_per_atom": 94, "magnetic_order": "none"}, "notes_on_the_results": {"notes": ["By Löwdin's projections, Sn's valence shell holds 1.89 s and 1.51 p electrons, of which the p orbital along the axis of Vzz holds 0.42 electrons, and the two across it 0.54 each on average. These counts move charge from anions to cations, so they compare only between sites with like neighbours, and to about 0.03 electron. In our tests an imbalance of under 0.2 electron followed the gradient poorly. In a few test crystals an s electron was worth about +3.6 mm/s of shift, and a p electron −0.4."]}, "run_times": {"this_property": ["r²SCAN+rVV10 single point with electric field gradients (20 atoms, 90 k-points): 14 s on 16 vCPUs (AMD EPYC).", "r²SCAN+rVV10 single point (20 atoms, 90 k-points): 17 s on 16 vCPUs (AMD EPYC).", "Together these used 8.3 vCPU-minutes."]}}